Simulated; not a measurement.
{"formula": "CaLa4Ag5", "space_group": "P4/mmm", "property": "plasma frequency and Fermi velocity", "method": {"name": "r²SCAN", "program": "The DFT code and BoltzTraP2 26.3.1", "known_error": "In our tests on 28 metals, its plasma frequencies missed the measured ones by 13% in the median and were mostly too high, most of all in the magnets Fe and FeSn, at 1.7 and 2.6 times the measured."}, "notes": ["BoltzTraP2 interpolated the bands from 507 irreducible k-points. The sums over the Fermi surface are at 300 K, without spin–orbit coupling. The plasma frequency is Drude's, unscreened. All electrons are taken to have one mean free path λ, which isn't calculated. Correlations that make electrons heavier are left out."], "values": {"plasma_frequency_eV": 4.28, "rms_fermi_velocity_1e5_m_per_s": 5.11, "resistivity_times_mean_free_path_1e-16_ohm_m2": 14.3, "lowest_plasma_frequency_eV": 3.56, "highest_plasma_frequency_eV": 4.59, "resistivity_times_mean_free_path_along_best_axis_1e-16_ohm_m2": 12.4, "resistivity_times_mean_free_path_along_worst_axis_1e-16_ohm_m2": 20.5}, "structure": {"cell": {"a": 3.776, "c": 19.145}, "sites": [["Ca", "1a", 0, 0, 0], ["La", "2g", 0, 0, 0.196], ["La", "2g", 0, 0, 0.3992], ["Ag", "1d", 0.5, 0.5, 0.5], ["Ag", "2h", 0.5, 0.5, 0.0969], ["Ag", "2h", 0.5, 0.5, 0.2971]], "relaxed_in": "r²SCAN", "starting_structure": "a calculated one from the Alexandria database"}, "ground_state": {"method": "r²SCAN", "program": "dft", "energy_above_hull_meV_per_atom": 18, "magnetic_order": "none"}, "notes_on_the_results": {"notes": ["The plasma frequency is 4.59 eV in the ab plane and 3.56 along c, with a root mean square of 4.28. On their own k-mesh, these sums have 0.73 states per eV and atom at the Fermi level.", "The resistivity times λ is 12.4 × 10⁻¹⁶ Ω m² in the ab plane and 20.5 along c, with a harmonic mean of 14.3."]}, "run_times": {"this_property": ["r²SCAN single point with band energies (10 atoms, 162 k-points, bands at 44 k-points): 23 s on 4 vCPUs (AMD EPYC).", "r²SCAN single point with band energies, 6 runs (10 atoms, 162 k-points): from 14 s (bands at 98 k-points) to 40 s (bands at 320 k-points) on 16 vCPUs (AMD EPYC), summing to 3.0 min.", "BoltzTraP2, band interpolation and Boltzmann transport, 4 runs (10 atoms, 9 bands): from 5 s (44 irreducible k-points) to 8 s (507 irreducible k-points) on 4 vCPUs (AMD EPYC), summing to 24 s.", "Together these used 50 vCPU-minutes."]}}